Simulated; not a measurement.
{"material": "amorphous Si₅₇Mg₄₃ oxide", "family": "silicate glasses and oxynitrides", "design": {"base": "Si", "second": "Mg", "second_percent": 43, "third": null, "third_percent": 0, "fourth": null, "fourth_percent": 0, "nitrogen": 0}, "nominal_atomic_percent": {"Mg": 16.73, "O": 61.09, "Si": 22.18}, "method": "One cell of this glass, which learned potentials quenched from the melt and DFT then relaxed. One cell's values scatter about the glass's. Springs kept the hot anions from pairing. So fast a quench leaves more disorder than a real glass has, and the composition may really crystallise or unmix. VASP then calculated the cells in r²SCAN+rVV10 at one k-point, without spin. A learned potential proposes how the ions follow a strain or a field, and directions in which it slides are pinned. That can leave one cell's modulus a fifth too high. The moduli are Voigt's averages, an upper bound. Neighbours are counted within 1.32 times the cation's usual distance to its three nearest anions, and their means are over the cations. The mean bond length averages each kind of bond's median. The formation energy is from the elements' crystals and molecules, with no correction. The electrons' responses are plain r²SCAN's. The spectrum is of independent electrons on a finer mesh, with the empty bands raised by HSE06's shift. Tauc's line is fitted where α is 30,000 to 200,000 per cm, and no gap is given where it ends well below the cells' lowest transitions. The index is at 633 nm, from ε∞ in a finite field, with that spectrum's dispersion.", "check_against_measurements": {"summary": "Against measurements on dense films and bulk glasses of oxides and oxynitrides, this method's mean error, and its root-mean-square error in a change, were: density 1% low and 5% (45 cases); Young's modulus 18% low and 21% (29 cases); index 1% high and 3% (34 cases); dielectric constant κ 3% low and 37% (76 cases); Tauc gap 13% low and 23% (31 cases, and 1 with no value). Over amorphous materials of all sorts, they were 1% high and 2% for 50 bond lengths, and 1% high and 13% for 53 coordination numbers. No formation energy or thermal conductivity was compared.", "properties": {"density": {"bar": "met", "least_change_taken_as_resolved": "12%"}, "Young's modulus": {"bar": "missed, with an error in a change of 21% (23% among films), against a bar of 11% and 64% for predicting no change", "least_change_taken_as_resolved": "26%"}, "refractive index": {"bar": "missed, with an error in a change of 4.1% among films, against a bar of 3.5% and 19% for predicting no change", "least_change_taken_as_resolved": "7%"}, "dielectric constant κ": {"bar": "missed, with an error in a change of 37% (45% among films), against a bar of 15% and 90% for predicting no change", "least_change_taken_as_resolved": "57%"}, "Tauc gap": {"bar": "missed, with an error in a change of 23%, against a bar of 9% and 39% for predicting no change", "least_change_taken_as_resolved": "26%"}, "mean bond length": {"bar": "missed, with an error in a change of 2.7% among films, against a bar of 2% and 22% for predicting no change", "least_change_taken_as_resolved": "4%"}, "mean coordination number": {"bar": "missed, with an error in a change of 13% (15% among films), against a bar of 10% and 69% for predicting no change", "least_change_taken_as_resolved": "17%"}}}, "atoms_in_the_cell": {"Mg": 17, "O": 61, "Si": 22}, "density_g_per_cm3": 2.707, "youngs_modulus_gpa": 104.699, "mean_coordination": 4.282, "mean_bond_length_angstrom": 1.815, "formation_energy_ev_per_atom": -2.992, "static_dielectric_constant": 6.056, "refractive_index": 1.574, "tauc_gap_ev": 6.035, "bulk_modulus_gpa": 61.227, "shear_modulus_gpa": 43.086, "electronic_dielectric_constant": 2.444, "hse06_gap_between_levels_at_gamma_ev": 5.767, "failures": [], "structure_from_the_learned_potential": {"cubic_cell_side_angstrom": 10.797, "positions_angstrom": {"Mg": [[7.995, 4.771, 4.422], [10.747, 3.72, 4.728], [4.833, 7.947, 9.493], [7.758, 7.938, 0.482], [4.687, 6.041, 0.78], [6.585, 7.552, 5.767], [6.701, 10.418, 7.121], [10.213, 6.857, 6.159], [2.84, 4.622, 5.527], [8.838, 1.697, 3.128], [4.368, 2.092, 6.922], [10.521, 9.556, 4.02], [1.001, 6.928, 3.206], [8.485, 5.138, 7.365], [3.853, 4.391, 9.102], [2.831, 7.576, 6.456], [5.878, 2.281, 3.877]], "O": [[1.504, 3.638, 1.002], [1.83, 3.025, 4.965], [1.368, 1.487, 9.46], [6.572, 8.821, 8.407], [9.663, 2.056, 4.854], [1.237, 3.763, 8.217], [10.158, 10.417, 0.027], [3.31, 7.414, 0.079], [6.606, 3.511, 5.261], [10.209, 1.973, 1.154], [0.764, 8.189, 10.224], [5.202, 5.875, 9.501], [3.745, 9.615, 2.03], [8.459, 7.501, 7.091], [0.968, 8.27, 6.383], [4.514, 7.606, 5.327], [7.56, 6.718, 4.149], [1.447, 8.946, 3.184], [7.172, 0.774, 3.732], [1.5, 0.058, 1.335], [7.599, 6.764, 9.655], [4.849, 0.222, 7.307], [9.864, 2.749, 9.415], [3.843, 4.366, 0.406], [10.719, 1.806, 7.192], [9.503, 4.954, 5.651], [3.726, 2.438, 8.763], [6.174, 9.295, 2.836], [3.319, 1.784, 0.467], [8.313, 0.607, 6.797], [2.281, 10.497, 6.972], [1.131, 6.293, 1.191], [8.956, 8.68, 9.593], [7.89, 2.783, 0.38], [10.177, 7.48, 4.213], [0.086, 9.875, 8.317], [9.949, 4.515, 0.595], [4.236, 1.969, 4.951], [5.746, 2.976, 2.074], [7.415, 4.326, 8.803], [2.411, 0.574, 3.686], [4.414, 4.11, 6.872], [3.392, 10.653, 9.43], [6.517, 9.507, 5.444], [10.036, 0.116, 2.709], [3.732, 8.541, 7.958], [10.372, 5.908, 7.993], [4.601, 7.096, 2.625], [2.542, 6.297, 4.235], [6.566, 5.747, 6.538], [1.873, 5.859, 9.456], [8.87, 7.492, 1.889], [2.038, 5.789, 6.878], [4.741, 5.144, 4.562], [6.69, 5.063, 0.644], [8.128, 3.677, 2.777], [8.488, 9.214, 3.877], [0.26, 4.873, 3.089], [3.208, 2.978, 2.788], [10.635, 10.529, 5.769], [5.736, 8.159, 0.584]], "Si": [[2.307, 10.167, 2.577], [7.046, 9.999, 4.024], [9.666, 1.104, 6.165], [9.465, 3.025, 0.141], [5.011, 8.618, 1.983], [1.059, 5.379, 8.108], [1.795, 6.998, 10.631], [2.862, 2.088, 4.106], [6.739, 5.347, 9.77], [3.618, 10.148, 7.883], [0.401, 2.424, 8.577], [5.634, 4.618, 5.908], [0.478, 4.767, 1.512], [8.712, 7.606, 3.459], [7.923, 7.955, 8.522], [10.476, 9.279, 9.742], [3.073, 3.206, 1.2], [7.062, 3.633, 1.522], [10.723, 0.423, 1.308], [0.815, 9.785, 6.877], [2.979, 1.398, 9.744], [4.12, 6.615, 4.144]]}}, "structure_relaxed_by_dft": {"cubic_cell_side_angstrom": 10.718, "positions_angstrom": {"Mg": [[7.964, 4.725, 4.396], [10.702, 3.707, 4.706], [4.803, 7.9, 9.389], [7.735, 7.755, 0.444], [4.672, 6.012, 0.748], [6.559, 7.536, 5.752], [6.673, 10.372, 7.09], [10.138, 6.797, 6.137], [2.828, 4.583, 5.467], [8.808, 1.7, 3.075], [4.334, 2.083, 6.885], [10.477, 9.451, 4.022], [1.002, 6.851, 3.165], [8.436, 4.956, 7.34], [3.762, 4.361, 9.024], [2.783, 7.507, 6.37], [5.882, 2.298, 3.875]], "O": [[1.47, 3.588, 0.927], [1.819, 2.969, 4.992], [1.357, 1.427, 9.431], [6.504, 8.736, 8.333], [9.591, 2.087, 4.798], [1.253, 3.747, 8.277], [10.014, 10.367, 0.049], [3.31, 7.402, 0.095], [6.597, 3.497, 5.306], [10.086, 1.972, 1.197], [0.769, 8.187, 10.167], [5.135, 5.826, 9.387], [3.752, 9.56, 1.977], [8.436, 7.571, 6.962], [0.945, 8.236, 6.34], [4.492, 7.569, 5.281], [7.494, 6.653, 4.128], [1.467, 8.848, 3.145], [7.148, 0.79, 3.667], [1.496, 0.05, 1.293], [7.571, 6.632, 9.477], [4.819, 0.225, 7.254], [9.764, 2.672, 9.349], [3.797, 4.356, 0.392], [10.68, 1.848, 7.121], [9.454, 4.906, 5.636], [3.693, 2.401, 8.718], [6.166, 9.221, 2.79], [3.333, 1.75, 0.509], [8.237, 0.711, 6.778], [2.249, 10.474, 6.94], [1.122, 6.241, 1.153], [8.88, 8.574, 9.54], [7.773, 2.728, 0.379], [10.122, 7.393, 4.195], [0.037, 9.854, 8.265], [9.832, 4.491, 0.556], [4.233, 1.972, 4.917], [5.631, 2.995, 2.073], [7.292, 4.156, 8.722], [2.41, 0.554, 3.657], [4.351, 4.114, 6.852], [3.394, 10.529, 9.389], [6.475, 9.479, 5.405], [10.011, 0.109, 2.741], [3.677, 8.457, 7.867], [10.223, 5.833, 8.0], [4.598, 7.037, 2.584], [2.548, 6.223, 4.179], [6.532, 5.751, 6.575], [1.893, 5.905, 9.329], [8.846, 7.386, 1.87], [1.897, 5.729, 6.754], [4.763, 5.109, 4.544], [6.635, 5.039, 0.606], [8.029, 3.651, 2.754], [8.452, 9.135, 3.853], [0.255, 4.812, 3.046], [3.11, 3.01, 2.796], [10.535, 10.485, 5.727], [5.738, 8.06, 0.543]], "Si": [[2.312, 10.079, 2.535], [7.018, 9.938, 3.98], [9.596, 1.149, 6.115], [9.345, 2.989, 0.139], [5.007, 8.552, 1.931], [1.01, 5.343, 8.061], [1.798, 6.993, 10.548], [2.844, 2.065, 4.094], [6.656, 5.257, 9.632], [3.591, 10.068, 7.82], [0.413, 2.386, 8.548], [5.614, 4.614, 5.929], [0.458, 4.721, 1.464], [8.659, 7.527, 3.438], [7.874, 7.889, 8.416], [10.368, 9.239, 9.687], [3.05, 3.189, 1.198], [6.96, 3.615, 1.503], [10.64, 0.422, 1.318], [0.788, 9.75, 6.84], [2.974, 1.351, 9.711], [4.124, 6.564, 4.098]]}}, "run_times": ["melt and quench on the learned potential PET-MAD-S 1.6, 6 runs (98 to 100 atoms): 5,175 to 6,901 s each on 4 vCPUs (AMD EPYC).", "r²SCAN+rVV10 relaxation in VASP, 6 runs (98 to 100 atoms): 202 to 450 s each on 16 vCPUs (AMD EPYC, Intel Xeon).", "r²SCAN response to a field in VASP, 4 runs (98 to 100 atoms): 485 to 956 s each on 16 vCPUs (AMD EPYC, Intel Xeon).", "r²SCAN+rVV10 force constants in VASP, 4 runs (98 to 100 atoms): 389 to 696 s each on 16 vCPUs (AMD EPYC, Intel Xeon).", "r²SCAN+rVV10 elastic constants in VASP, 6 runs (98 to 100 atoms): 620 to 984 s each on 16 vCPUs (AMD EPYC, Intel Xeon).", "HSE06 levels in VASP, 4 runs (98 to 100 atoms): 87 to 128 s each on 16 vCPUs (AMD EPYC, Intel Xeon).", "r²SCAN optical spectrum in VASP, 4 runs (98 to 100 atoms): 309 to 447 s each on 16 vCPUs (AMD EPYC, Intel Xeon)."]}